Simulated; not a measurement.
{"formula": "Nb3SBr7", "space_group": "P3m1", "property": "Raman spectrum", "method": {"name": "harmonic modes at Γ, from force constants by displacements in r²SCAN+rVV10, and Born charges and Raman tensors by perturbation theory in r²SCAN, with Placzek's formula for a powder's areas at 532 nm and 300 K, off resonance", "program": "The DFT code, with our own scripts for the modes, their symmetries and their areas", "known_error": "In our tests on 40 insulators, half of 110 measured Raman lines were met within 1.4%, and nine in ten within 7%; the line of largest area was the one that is measured strongest in 8 of 10 crystals (whose spectra we took from memory), and no efficiency was set against a measured one."}, "notes": ["Strongest means of largest area. Widths aren't calculated, and a narrow line may stand taller.", "Only a few kinds of bond are examined in naming a mode's motion, so it may also stretch others.", "Polar modes are given at their transverse frequencies, with only the Raman area that is scattered within about 15 cm⁻¹ of those. Their longitudinal and oblique waves scatter at other frequencies, and are left out of the lines, the total and the shares.", "Stability away from Γ wasn't calculated."], "caution": "Some of these results are doubtful; see the notes after them.", "values": {"lines_allowed_by_symmetry": 17, "strongest_line_cm-1": 285, "strongest_line_percent_of_area": 41, "strongest_line_efficiency_1e-9_per_cm_per_sr": 3000, "total_efficiency_1e-9_per_cm_per_sr": 7300, "lines": [{"frequency_cm-1": 71, "symmetry": "E", "area_percent_of_strongest": "<1", "kinetic_energy_and_motion": "Br 99%"}, {"frequency_cm-1": 95, "symmetry": "E", "area_percent_of_strongest": 1, "kinetic_energy_and_motion": "Br 84%"}, {"frequency_cm-1": 119, "symmetry": "A1", "area_percent_of_strongest": 9, "kinetic_energy_and_motion": "Br 97%"}, {"frequency_cm-1": 119, "symmetry": "E", "area_percent_of_strongest": 3, "kinetic_energy_and_motion": "Br 72%, Nb 25%"}, {"frequency_cm-1": 131, "symmetry": "A1", "area_percent_of_strongest": 24, "kinetic_energy_and_motion": "Br 98%"}, {"frequency_cm-1": 141, "symmetry": "A1", "area_percent_of_strongest": 28, "kinetic_energy_and_motion": "Br 88%"}, {"frequency_cm-1": 143, "symmetry": "E", "area_percent_of_strongest": 5, "kinetic_energy_and_motion": "Br 95%"}, {"frequency_cm-1": 154, "symmetry": "E", "area_percent_of_strongest": 14, "kinetic_energy_and_motion": "Br 78%, Nb 15%"}, {"frequency_cm-1": 158, "symmetry": "E", "area_percent_of_strongest": 2, "kinetic_energy_and_motion": "Br 82%, Nb 16%"}, {"frequency_cm-1": 179, "symmetry": "A1", "area_percent_of_strongest": 2, "kinetic_energy_and_motion": "Br 92%"}, {"frequency_cm-1": 187, "symmetry": "E", "area_percent_of_strongest": 14, "kinetic_energy_and_motion": "Br 54%, Nb 41%; stretches Nb–Br"}, {"frequency_cm-1": 220, "symmetry": "E", "area_percent_of_strongest": 7, "kinetic_energy_and_motion": "Nb 62%, Br 34%; stretches Nb–Br"}, {"frequency_cm-1": 246, "symmetry": "A1", "area_percent_of_strongest": 7, "kinetic_energy_and_motion": "Nb 50%, Br 35%; stretches Nb–Br"}, {"frequency_cm-1": 272, "symmetry": "E", "area_percent_of_strongest": 17, "kinetic_energy_and_motion": "Nb 61%, Br 35%; stretches Nb–Br"}, {"frequency_cm-1": 285, "symmetry": "A1", "area_percent_of_strongest": 100, "kinetic_energy_and_motion": "Nb 76%, Br 24%; stretches Nb–Br"}, {"frequency_cm-1": 348, "symmetry": "E", "area_percent_of_strongest": 6, "kinetic_energy_and_motion": "S 68%, Nb 30%; stretches Nb–S"}, {"frequency_cm-1": 437, "symmetry": "A1", "area_percent_of_strongest": 4, "kinetic_energy_and_motion": "S 77%, Nb 22%; stretches Nb–S"}], "optical_modes_by_where_symmetry_allows_them": {"Raman and infrared": "7A1 + 10E", "neither Raman nor infrared": "3A2"}, "mean_electronic_permittivity": 6.28}, "structure": {"cell": {"a": 7.114, "c": 6.32}, "sites": [["Nb", "3d", 0.1347, 0.8653, 0], ["S", "1a", 0, 0, 0.2729], ["Br", "1b", "1/3", "2/3", 0.7775], ["Br", "3d", 0.5017, 0.4983, 0.2283], ["Br", "3d", 0.8308, 0.1692, 0.7324]], "relaxed_in": "r²SCAN+rVV10", "starting_structure": "a calculated one from the Materials Project"}, "ground_state": {"method": "r²SCAN+rVV10", "program": "dft", "energy_above_hull_meV_per_atom": 0, "magnetic_order": "none"}, "notes_on_the_results": {"notes": ["In the vibration at 285 cm⁻¹, with the largest move of an atom taken as 0.1 Å, the first-order changes of length include +0.02 Å for Nb–S (2.39 Å long) and −0.08 to +0.10 Å for Nb–Br (2.55 to 2.82 Å long, and changing most at 2.55).", "For the three strongest lines, the sites with at least 15% of the kinetic energy are: Nb (76%) and Br3 (23%) in the A1 line at 285 cm⁻¹; Br3 (43%) and Br1 (43%) in the A1 line at 141 cm⁻¹; Br2 (55%) and Br3 (36%) in the A1 line at 131 cm⁻¹. An element's sites are numbered in the structure's order.", "With a least direct gap of only 0.95 eV in r²SCAN+rVV10, the Raman strengths are rough, and in our test a gap of 1.2 eV gave ZnO the wrong strongest line. They grow fast as a gap narrows, so any error in the gap shows in them, and a laser of 2.33 eV that is near the real gap, or above it, gives other strengths, by resonance.", "The remaining notes are on the crystal's structure and ground state.", "At its size, the gap in r²SCAN+rVV10 is typically 20 to 40% too narrow, by our tests, and can be under half the real one."]}, "run_times": {"this_property": ["r²SCAN+rVV10 finite-difference Γ-point phonons with their ground state (11 atoms, 5×5×5 k-mesh): 69 s on 16 vCPUs (AMD EPYC).", "r²SCAN DFPT permittivity and Born charges with their ground state (11 atoms, 5×5×5 k-mesh, further k-points of its own for the field's response): 13 s on 16 vCPUs (AMD EPYC).", "r²SCAN DFPT Raman tensors and χ⁽²⁾ with their ground state (11 atoms, 4×4×4 k-mesh, 5×5×5 k-mesh for the density and further k-points of its own for the field's response): 97 s on 16 vCPUs (AMD EPYC).", "Together these used 48 vCPU-minutes."]}}